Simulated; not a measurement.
{"formula": "CsRbGd2O4", "space_group": "P-6m2", "property": "magnetic ordering temperature, exchange couplings and magnons", "method": {"name": "r²SCAN fit to collinear orders' energies, with a classical Monte Carlo", "program": "The DFT code and UppASD 6.0.2", "known_error": "Our tests had too few crystals with such spins to give its error."}, "notes": ["These values belong to the calculated collinear order, which may well not be the real one, and another order would have others.", "The couplings are from the energies of collinear orders, with the relaxed crystal held. 15 runs were made, in cells of up to 32 atoms. The k-meshes have 18 to 98 points.", "The model leaves out anisotropy, which can hold a collinear order against a small gain.", "The Curie–Weiss temperature is much rougher than an ordering temperature, and can have the wrong sign where couplings compete.", "A coupling's neighbours are the number of such pairs that an atom of its first site has, on average.", "With the same couplings, quantum spins S would have mean-field and Curie–Weiss temperatures (S + 1)/S times as large as these classical ones.", "The model leaves out the spins' dipolar energy, which matters where they order at a few kelvin.", "The remaining notes are on the crystal's structure and ground state.", "The gap in r²SCAN is typically 20 to 30% too narrow, by our tests.", "r²SCAN can choose the wrong magnetic order, or give one to a crystal that really has none."], "caution": "Some of these results are doubtful; see the notes after them.", "values": {"neel_temperature_K": null, "mean_field_temperature_K": null, "curie_weiss_temperature_K": -24, "model_keeps_the_order": false, "magnon_bandwidth_meV": null, "mean_spins_with_what_they_induce_μB": {"Gd": 7.0}, "chief_couplings": [{"pair": "Gd–Gd", "distance_Å": 3.56, "neighbours": 6, "spins": "67% opposed", "J_meV": -1.02}, {"pair": "Gd–Gd", "distance_Å": 6.17, "neighbours": 6, "spins": "67% opposed", "J_meV": -0.01}, {"pair": "Gd–Gd", "distance_Å": 7.13, "neighbours": 6, "spins": "parallel", "J_meV": 0.0}]}, "structure": {"cell": {"a": 3.565, "c": 13.366}, "sites": [["Cs", "1a", 0, 0, 0], ["Rb", "1d", "1/3", "2/3", 0.5], ["Gd", "2i", "2/3", "1/3", 0.2569], ["O", "2g", 0, 0, 0.3433], ["O", "2h", "1/3", "2/3", 0.1709]], "relaxed_in": "r²SCAN", "starting_structure": "a calculated one from the Open Quantum Materials Database"}, "ground_state": {"method": "r²SCAN", "program": "dft", "energy_above_hull_meV_per_atom": 1, "magnetic_order": "antiferromagnetic"}, "notes_on_the_results": {"notes": ["They are fitted to E = −Σ J e·e over pairs of unit vectors, so a positive J favours parallel spins. There are 6 couplings, out to 7.4 Å, which take in those of longer bonds. Of the couplings, 3 are too small to tell from none, and taken as none. The fit misses the energies by 0.00 meV per spin, where those energies span 4.1 meV per spin.", "All of one atom's couplings add up to: Gd +2.08 meV. In such a sum each counts as positive where it favours this order. In the model, parallel spins lie 4.1 meV per spin above this order, with the structure held.", "Cooled in UppASD, the model ends in a spiral or canted state, 0.47 meV per spin below this order. That gain is 31.2% of the cooled state's energy. In that state the Gd–Gd pairs at 3.56 Å that are parallel in this order have a mean cosine of −0.50, and the Gd–Gd pairs at 3.56 Å that are opposed in this order have a mean cosine of −0.50.", "In a classical Monte Carlo (UppASD) the cooled state orders at 3.5 K, against 12 K in mean field. Since that state isn't the collinear order that was calculated, neither of its temperatures is given as a value. In one direction its order has next to no stiffness, since its layers or chains are hardly coupled or since couplings cancel, and a lone layer or chain of such spins never quite orders. So the Monte Carlo's figure is only an estimate: the temperature at which the order spreads across the finite sample that was simulated, or across one of its layers. Whether and where the real crystal orders would depend on its anisotropy and on quantum fluctuations, which are left out."]}, "run_times": {"this_property": ["r²SCAN single point, 12 runs (spin-polarised): from 13 s (8 atoms, 98 k-points) to 53 s (32 atoms, 18 k-points) on 4 vCPUs (Intel Xeon), summing to 5.7 min.", "r²SCAN single point, 3 runs (32 atoms, 21 k-points, spin-polarised): 19 to 33 s each on 16 vCPUs (Intel Xeon), summing to 71 s.", "UppASD, classical Heisenberg Monte Carlo temperature scan with the model's ground state (4 spins and 36 couplings per cell, supercells of some thousands of spins): 23 s on 16 vCPUs (Intel Xeon).", "Together these used 48 vCPU-minutes."]}}